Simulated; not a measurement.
{"formula": "Ba3CoN3", "space_group": "P6_3/m", "property": "band gap", "method": {"name": "HSE06, without phonons or spin–orbit coupling", "program": "dft", "known_error": "In our tests on 44 magnetic insulators of 3d metals, HSE06 missed the measured gap, mostly an edge of absorption, by 0.7 eV on average, and was usually too wide."}, "notes": ["Whether the gap is direct is judged in the zone of the magnetic cell, which is twice as large as the crystal's primitive cell and folds its bands.", "HSE06 can open a false gap in a magnetic chalcogenide, pnictide or intermetallic compound of V, Cr, Fe, Co or Ni that is really a metal, or make a real gap far too wide: in one of our tests three times the measured one.", "The remaining notes are on the crystal's structure and ground state.", "r²SCAN can give a metal moments that are too large, or that the real one lacks, and can choose the wrong order."], "caution": "The crystal's structure or ground state is in some doubt; see the notes after the results.", "values": {"band_gap_eV": 0.32, "gap_type": "indirect", "least_direct_gap_eV": 0.39}, "structure": {"cell": {"a": 8.213, "c": 5.464}, "sites": [["Ba", "6h", 0.3644, 0.0697, 0.25], ["Co", "2c", "1/3", "2/3", 0.25], ["N", "6h", 0.126, 0.6858, 0.25]], "relaxed_in": "r²SCAN", "starting_structure": "a calculated one from the Materials Project"}, "ground_state": {"method": "r²SCAN", "program": "dft", "energy_above_hull_meV_per_atom": 0, "band_gap_eV": 0.0, "magnetic_order": "antiferromagnetic"}, "notes_on_the_results": {"notes": ["The remaining notes are on the crystal's structure and ground state.", "A non-collinear magnetic order, of which none was calculated, is likely to be lower.", "The ground state's bands, in r²SCAN, touch or overlap only slightly, and that functional can close a real gap."]}, "run_times": {"this_property": ["HSE06 single point with band energies, 3 runs (28 atoms, 24 k-points, spin-polarised): from 59 s (bands at 1 k-point) to 80 s (bands at 3 k-points) on 32 vCPUs (AMD EPYC), summing to 3.3 min.", "PBEsol+U single point, 4 runs (28 atoms, 9 k-points, spin-polarised): 11 to 44 s each on 4 vCPUs, summing to 1.8 min.", "PBEsol+U search for the lowest filling of the orbitals (28 atoms, 9 k-points, spin-polarised, light settings): 26 s on 4 vCPUs (AMD EPYC).", "Together these used 1.9 vCPU-hours."]}}